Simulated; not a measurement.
{"title": "Diffusion of Ge through RuAl, by Al vacancies", "series": ["Ge in intermetallic compounds, on a host atom's site", "Guests in RuAl, on the Al site"], "method": "Plane-wave PAW DFT in our DFT code, in a neutral periodic cell of the ideal crystal, of fixed size, at 0 K, with no zero-point energy or spin–orbit coupling. The learned potentials PET-MAD-S 1.6 and PET-OMat-S 1.0 proposed starting structures, and give none of the values. r²SCAN relaxed them with quicker settings: a 2×2×2 k-mesh, a smearing of 0.2 eV, coarser grids, larger cores for a host's late metals, and plane waves that fade out around 390 eV. r²SCAN's energies are single points at those structures, on a 5×5×5 mesh (interpolated from a coarser one) with that cutoff at 450 eV and a search for lower electronic and magnetic states, and are extrapolated from a smearing of 0.1 eV to none. PBEsol, RPBE and optB86b-vdW gave single points on the coarse mesh, with spin only where r²SCAN has moments and with those structures stretched to each one's own lattice, and take r²SCAN's correction for the mesh.", "search": "As the barrier was high, each potential led a search of its own. In the one that is kept, the potential found 9 forms and tried 67 paths between them. Over both, r²SCAN made 30 relaxations, screened the saddles that could matter by single points, and made 8 climbing-image elastic bands, from bent starts. No saddle's vibrations were calculated. The search allows one vacancy, within 5.4 Å of the guest, and at most one host atom on a wrong site, so it leaves out clusters of vacancies. This is diffusion through the perfect lattice, while in a real film grain boundaries are often much faster.", "definitions": "The migration barrier is the highest saddle of the lowest path found on which the guest can travel without end, over the defect's lowest form. The pair has to travel as a whole, so the vacancy must also get round the guest, or leave it and come back. A binding energy is positive where the two attract. The activation energies are the highest saddle over the lone guest on its site, with and without the cost of making the vacancy, and hold at low temperature while few guests are paired. But where a vacancy costs less than the binding energy, most guests on these sites are paired in equilibrium, so the one with equilibrium vacancies counts from the pair, and equals the migration barrier. Clusters aren't allowed for. A guest that prefers another sort of site has to pay that difference too. A removed host atom goes to a reservoir at either of two limits. Each is where the host meets that pure element (hexagonal close-packed Ru; face-centred cubic Al) or, if that comes first, where the other element's vacancies cost nothing. Each method has its own limits, which are named as in r²SCAN. These are outer bounds, which ignore antisites, the host's other compounds and any that the guest would form. A relaxation volume is by how much the defect would swell a free crystal, and directions are on the conventional cell's three axes.", "known_errors": "Against measurements, the main method's activation energies with equilibrium vacancies, taken at a pure element's chemical potential or midway between the two and not at these records' narrower limits, were 51% off on average (2.25 eV, and at worst 101% too high, for Mo in MoSi₂) for 10 cases in TiC, ZrC, NbC, NiAl, MoSi₂, TiSi₂, CoSi₂ and TiN, and 9 were too high. That misses our mark for the values. The other functionals erred alike. The cell's size and the search's limits explain a part. The rest, which wasn't tested, is probably that real samples are off stoichiometry, and diffuse by clusters of defects or along boundaries. So diffusion in a real film may be many decades faster. The barrier wasn't checked apart from the other terms. In tests, a final mesh 1.6 times as dense moved 9 barriers by 0.01 eV on average (0.4% of their size, and 0.03 eV at most), and 21 vacancies' formation energies by 0.03 eV on average (1.4% of their size, and 0.13 eV at most). Cells of twice the size moved 14 barriers by 0.09 eV on average (3.0% of their size, and 0.39 eV at most), and 12 vacancies' formation energies by 0.07 eV on average (2.3% of their size, and 0.29 eV at most). VASP in our DFT code's place moved 7 barriers by 0.01 eV on average (0.3% of their size, and 0.02 eV at most), and 4 vacancies' formation energies by 0.01 eV on average (0.3% of their size, and 0.02 eV at most). The search can miss a lower path or form. Of 53 routes that a test searched again, twice as hard and with other potentials, 4 ended with a saddle or a resting form over 0.1 eV lower, and 2 with one that much higher, by up to 23% of the barrier. Binding energies are less sure in proportion. The denser mesh moved 7 of them by 0.03 eV on average (9% of their size, and 0.06 eV at most), and the larger cells moved 10 by 0.04 eV (10%, and 0.14 eV at most).", "doubts": ["Some of these results are doubtful; see the notes after them."], "host": {"name": "RuAl", "structure": "CsCl type", "space_group": "Pm-3m (221)", "r²SCAN lattice constants, Å": [2.983, 2.983, 2.983], "r²SCAN bulk modulus, GPa": 220, "supercell": "108 sites, at least 12.66 Å from their images", "formation energy, eV per atom": {"r²SCAN": -0.71, "PBEsol": -0.63, "RPBE": -0.63, "optB86b-vdW": -0.63}, "r²SCAN mean Bader charges, e": {"Ru": -2.12, "Al": 2.12}, "r²SCAN chemical potentials, in eV from the pure elements'": {"Ru-rich": {"Ru": 0.0, "Al": -1.42}, "Al-rich": {"Ru": -1.42, "Al": 0.0}}}, "values": {"migration barrier, eV": {"r²SCAN": 3.35, "PBEsol": 3.18, "RPBE": 2.9, "optB86b-vdW": 2.97}, "vacancy's formation energy, eV": {"against pure Al": {"r²SCAN": 3.77, "PBEsol": 3.79, "RPBE": 3.54, "optB86b-vdW": 3.7}, "Ru-rich": {"r²SCAN": 2.35, "PBEsol": 2.54, "RPBE": 2.27, "optB86b-vdW": 2.45}, "Al-rich": {"r²SCAN": 3.77, "PBEsol": 3.79, "RPBE": 3.54, "optB86b-vdW": 3.7}}, "activation energy with equilibrium vacancies, eV": {"Ru-rich": {"r²SCAN": 5.57, "PBEsol": 5.65, "RPBE": 5.07, "optB86b-vdW": 5.33}, "Al-rich": {"r²SCAN": 7.0, "PBEsol": 6.9, "RPBE": 6.34, "optB86b-vdW": 6.58}}, "the lone vacancy": "It rebuilds itself, which gains 0.94 eV in r²SCAN with the quicker settings. Empty or shared site: Ru. An atom of Ru stands on a site of Al.", "binding energy of the lowest pair, eV": {"r²SCAN": 0.12, "PBEsol": 0.08, "RPBE": 0.1, "optB86b-vdW": 0.09}, "activation energy at a fixed concentration of vacancies, eV": {"r²SCAN": 3.23, "PBEsol": 3.11, "RPBE": 2.8, "optB86b-vdW": 2.88}, "the path's highest hop that moves the guest": {"in which": "the guest moves 2.95 Å", "its top over the lowest pair, eV": {"r²SCAN": 2.86, "PBEsol": 2.75, "RPBE": 2.41, "optB86b-vdW": 2.54}}, "directions": "That barrier is for travel in all three dimensions.", "agreement": "r²SCAN, PBEsol, RPBE and optB86b-vdW put the migration barrier from 2.90 to 3.35 eV, a spread of 13% of r²SCAN's value."}, "rates": {"about": "Each is log₁₀ of a rate in s⁻¹, as ν exp(−E/kT) with that functional's energy. ν is 6.9 THz, the frequency in a sine-shaped well of the limiting hop's r²SCAN height, length and mass. That leaves out the entropy and the number of equivalent hops, which can add two or more decades, and an error of 0.1 eV is 0.75 decades at 400 °C.", "one pair's passages over the highest saddle": {"100 °C": {"r²SCAN": -32.4, "PBEsol": -30.1, "RPBE": -26.3, "optB86b-vdW": -27.3}, "400 °C": {"r²SCAN": -12.2, "PBEsol": -11.0, "RPBE": -8.9, "optB86b-vdW": -9.4}, "800 °C": {"r²SCAN": -2.9, "PBEsol": -2.1, "RPBE": -0.8, "optB86b-vdW": -1.1}}}, "the lowest form, in r²SCAN": {"form": "The guest is on a site of Al, 0.01 Å from its centre. Empty or shared site: Ru (2.6 Å from the guest). An atom of Ru (4.9 Å from the guest) stands on a site of Al.", "guest's nearest atoms' distances, Å": {"Ru": [2.54, 2.54, 2.54, 2.54, 2.54, 2.55, 2.55], "Al": [3.01, 3.01, 3.02, 3.03, 3.03, 3.03]}, "guest's Bader charge, e": 0.16, "guest's Bader volume, Å³": 13.9, "guest's moment, μB": 0.0, "relaxation volume, Å³": -0.8, "atoms around the guest (x y z from it, Å)": "Ru 1.46 -1.46 1.48; Ru 1.46 1.49 -1.46; Ru -1.49 -1.46 -1.46; Ru -1.48 -1.46 1.47; Ru 1.46 1.48 1.47; Ru -1.48 1.48 -1.46; Ru 1.47 -1.47 -1.47; Al 0.00 -3.01 0.00; Al 3.01 0.00 0.00; Al 0.00 0.00 -3.02; Al 0.01 -0.01 3.03; Al 0.01 3.03 -0.01; Al -3.03 -0.01 -0.01"}, "the highest saddle, in r²SCAN": {"on a hop in which": "an atom of Al moves 3.06 Å", "that atom's nearest atoms' distances, Å": {"Ru": [2.32, 2.32, 2.33, 2.33]}, "guest's nearest atoms' distances, Å": {"Ru": [2.54, 2.54, 2.56, 2.56, 2.56, 2.56, 2.56, 2.56], "Al": [2.99, 3.02, 3.03, 3.07, 3.07]}, "guest's Bader charge, e": 0.23, "guest's Bader volume, Å³": 12.4, "guest's moment, μB": 0.0, "relaxation volume, Å³": 1.4, "atoms around the guest (x y z from it, Å)": "Ru -1.42 -1.55 -1.43; Ru 1.42 -1.55 -1.43; Ru 1.49 1.48 1.46; Ru -1.49 1.48 1.46; Ru -1.47 1.47 -1.50; Ru 1.47 1.47 -1.50; Ru -1.62 -1.34 1.47; Ru 1.62 -1.34 1.47; Al 0.00 0.02 2.99; Al 0.00 3.02 -0.01; Al 0.00 -0.03 -3.03; Al -3.06 0.03 -0.08; Al 3.06 0.03 -0.08; Al 0.00 -3.02 1.44"}, "path": {"about": "Energies here are r²SCAN's with the quicker settings, over form A, which is the lowest with the final ones. These hops can be repeated without end, and each round advances the guest by 2.11 Å along [0 1 1] on average.", "forms": {"A": {"energy, eV": 0.0, "form": "The guest is on a site of Al, 0.01 Å from its centre. Empty or shared site: Ru (2.6 Å from the guest). An atom of Ru (4.9 Å from the guest) stands on a site of Al."}, "B": {"energy, eV": 0.04, "form": "The guest is on a site of Al, 0.03 Å from its centre. Empty or shared site: Ru (2.6 Å from the guest). An atom of Ru (4.1 Å from the guest) stands on a site of Al."}, "C": {"energy, eV": 1.09, "form": "The guest is on a site of Al, 0.01 Å from its centre. Empty site: Al (4.2 Å from the guest)."}, "D": {"energy, eV": 0.87, "form": "The guest is on a site of Al, 0.01 Å from its centre. Empty site: Al (3.0 Å from the guest)."}}, "hops": [{"from": "B", "to": "C", "in which": "an atom of Ru moves 2.24 Å", "top, eV": 1.65}, {"from": "C", "to": "D", "in which": "an atom of Al moves 3.06 Å", "top, eV": 3.34}, {"from": "D", "to": "D", "in which": "the guest moves 2.95 Å", "top, eV": 2.9}, {"from": "D", "to": "C", "in which": "an atom of Al moves 3.06 Å", "top, eV": 3.34}, {"from": "C", "to": "B", "in which": "an atom of Ru moves 2.24 Å", "top, eV": 1.65}]}, "notes_on_the_results": {"doubts": ["The final run for the lowest pair fell 0.07 eV into another electronic or magnetic state, and the atoms weren't relaxed again.", "A host atom's hop limits the path, and atoms can take wrong sites well under its top. Cycles with two host atoms on wrong sites weren't tried, so the barrier is an upper bound.", "The final run for the lone vacancy fell 0.07 eV into another electronic or magnetic state, and the atoms weren't relaxed again."]}, "run_times": ["r²SCAN relaxation of the perfect supercell, in our DFT code (108 atoms): 33 s on 16 vCPUs (AMD EPYC).", "r²SCAN single points at the full cutoff, on the fine mesh with a search for lower electronic states, and on the coarse mesh, in our DFT code, 7 runs (107 to 108 atoms): 963 to 2,608 s each on 16 vCPUs (AMD EPYC, Intel Xeon).", "single points in PBEsol, RPBE, optB86b-vdW, in our DFT code, 4 runs (107 to 108 atoms): 70 to 4,219 s each on 8 vCPUs (AMD EPYC).", "relaxations of a reference crystal or molecule in each functional, in our DFT code, 8 runs (1 to 8 atoms): 5 to 20 s each on 8 vCPUs (AMD EPYC).", "a search for forms and paths with the learned potential PET-MAD-S 1.6, which only proposes structures (107 atoms): 452 s on 8 vCPUs (Intel Xeon).", "a stretch of the search for the lowest path, which is many r²SCAN relaxations and elastic bands, in our DFT code, 2 runs (107 atoms): 1,763 to 2,382 s each on 16 vCPUs (Intel Xeon).", "a search for forms and paths with the learned potential PET-OMat-S 1.0, which only proposes structures (107 atoms): 740 s on 8 vCPUs (AMD EPYC).", "a search for single sites' forms with the learned potential PET-MAD-S 1.6, which only proposes structures, 2 runs (107 to 108 atoms): 67 to 123 s each on 4 vCPUs (AMD EPYC, Intel Xeon).", "r²SCAN relaxations of one site, in our DFT code, 2 runs (107 to 108 atoms): 35 to 65 s each on 8 vCPUs (AMD EPYC)."]}